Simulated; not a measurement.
{"formula": "VO2", "space_group": "C2/m", "property": "Raman spectrum", "method": {"name": "harmonic modes at Γ, from force constants by displacements in r²SCAN+U", "program": "The DFT code, with our own scripts for the modes and their symmetries", "known_error": "In our tests on 11 magnets with a gap, ten of them with a U, half of 62 measured Raman lines were met within 1.2%, and nine in ten within 3.8%; none of those crystals had an imaginary mode at Γ."}, "notes": ["Only a few kinds of bond are examined in naming a mode's motion, so it may also stretch others.", "Scattering by magnons is left out.", "A negative frequency is an imaginary one.", "The remaining notes are on the crystal's structure and ground state.", "A real form can lie above another if it is made at high pressure or temperature. DFT can also misrank two forms, as r²SCAN puts rutile above anatase, and hcp Co above bcc.", "r²SCAN+U can choose the wrong magnetic order, or give one to a crystal that really has none.", "A U can give moments to a compound with one d electron that really has none, as it does the metal SrVO₃, and VO₂, whose ions really pair."], "caution": "Some of these results are doubtful; see the notes after them.", "values": {"lines_allowed_by_symmetry": 18, "strongest_line_cm-1": null, "strongest_line_percent_of_area": null, "strongest_line_efficiency_1e-9_per_cm_per_sr": null, "total_efficiency_1e-9_per_cm_per_sr": null, "lines": [{"frequency_cm-1": -38, "symmetry": "Bg", "kinetic_energy_and_motion": "V 90%"}, {"frequency_cm-1": 161, "symmetry": "Ag", "kinetic_energy_and_motion": "O 96%"}, {"frequency_cm-1": 172, "symmetry": "Ag", "kinetic_energy_and_motion": "V 94%"}, {"frequency_cm-1": 201, "symmetry": "Bg", "kinetic_energy_and_motion": "V 84%, O 16%"}, {"frequency_cm-1": 211, "symmetry": "Ag", "kinetic_energy_and_motion": "V 83%, O 17%"}, {"frequency_cm-1": 239, "symmetry": "Ag", "kinetic_energy_and_motion": "O 83%, V 17%"}, {"frequency_cm-1": 242, "symmetry": "Bg", "kinetic_energy_and_motion": "O 78%, V 22%"}, {"frequency_cm-1": 372, "symmetry": "Bg", "kinetic_energy_and_motion": "O 97%"}, {"frequency_cm-1": 388, "symmetry": "Ag", "kinetic_energy_and_motion": "O 99%"}, {"frequency_cm-1": 422, "symmetry": "Ag", "kinetic_energy_and_motion": "V 71%, O 29%"}, {"frequency_cm-1": 426, "symmetry": "Bg", "kinetic_energy_and_motion": "O 51%, V 49%; stretches V–O"}, {"frequency_cm-1": 442, "symmetry": "Ag", "kinetic_energy_and_motion": "O 98%"}, {"frequency_cm-1": 483, "symmetry": "Bg", "kinetic_energy_and_motion": "O 93%"}, {"frequency_cm-1": 492, "symmetry": "Bg", "kinetic_energy_and_motion": "O 79%, V 21%; stretches V–O"}, {"frequency_cm-1": 547, "symmetry": "Ag", "kinetic_energy_and_motion": "O 100%; stretches V–O"}, {"frequency_cm-1": 562, "symmetry": "Bg", "kinetic_energy_and_motion": "O 76%, V 24%; stretches V–O"}, {"frequency_cm-1": 614, "symmetry": "Ag", "kinetic_energy_and_motion": "O 73%, V 27%; stretches V–O"}, {"frequency_cm-1": 821, "symmetry": "Ag", "kinetic_energy_and_motion": "O 98%; stretches V–O"}], "optical_modes_by_where_symmetry_allows_them": {"Raman": "10Ag + 8Bg", "infrared": "6Au + 9Bu"}}, "structure": {"cell": {"a": 8.878, "b": 5.993, "c": 4.458, "beta": 90.48}, "sites": [["V", "4g", 0, 0.2396, 0], ["V", "4i", 0.2582, 0, 0.4866], ["O", "4i", 0.0972, 0, 0.7979], ["O", "4i", 0.3956, 0, 0.1997], ["O", "8j", 0.149, 0.2561, 0.2984]], "relaxed_in": "r²SCAN+U (U = 1 eV on V)", "starting_structure": "a calculated one from the Materials Project"}, "ground_state": {"method": "r²SCAN+U", "program": "dft", "energy_above_hull_meV_per_atom": 9, "magnetic_order": "ferromagnetic", "kind_of_order_is_decided_in_this_method": false}, "notes_on_the_results": {"notes": ["The lines' areas aren't calculated. The DFT code gives a magnet's only in a GGA, and in PBEsol without a U this one has no gap, or almost none.", "An imaginary frequency means that in r²SCAN+U the crystal would distort along that vibration. Moving the atoms along the vibration at 87i cm⁻¹ would lower the space group to Cm.", "An imaginary mode, Bu at 87i cm⁻¹, isn't Raman-active, and so isn't among the lines.", "Its harmonic spectrum, by frozen waves, has a mode of 87i cm⁻¹ at Γ, so the crystal may distort at 0 K, and all of this is for the undistorted structure.", "The remaining notes are on the crystal's structure and ground state.", "The crystal lies 9 meV per atom above another structure of this formula, one from our own calculations in space group P2_1/c.", "The magnetic order is undecided, since the lowest states are too close to rank with confidence.", "The gap depends on the order: in r²SCAN+U and on the same k-points, another state, with opposed spins and no net moment, has a gap that is 0.49 eV wider."]}, "run_times": {"this_property": ["r²SCAN+U finite-difference Γ-point phonons with their ground state (12 atoms, 324 k-points, spin-polarised): 11 min on 16 vCPUs (AMD EPYC).", "PBEsol single point (12 atoms, 72 k-points, spin-polarised): 6 s on 4 vCPUs (AMD EPYC).", "Together these used 3.1 vCPU-hours."]}}